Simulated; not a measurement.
{"formula": "Mg(ClO2)2·6H2O", "space_group": "P4_2/nmc", "property": "orbital make-up of the electronic states", "method": {"name": "r²SCAN+rVV10, with Löwdin's projections of the states", "program": "our DFT code", "known_error": "In our tests on 61 crystals, our DFT code and VASP agreed within 0.05 eV on a centre and 1 point on a share nine times in ten, but another choice of orbitals often changes a share by 10 to 60% of itself, and typically moves a centre by 0.1 eV, or by 0.3 for an early metal's d and 0.7 for a metal's p."}, "notes": ["Our DFT code projects the states on free atoms' orbitals, made orthogonal by Löwdin's method, and our own script averages over energy, so counts and shares are approximate.", "A shell's centre is the mean energy of the middle 80% of its filled states, over all its element's atoms, and its marks are the means around their 10% and 90% points. Its count includes its share of the bonds, so a formally empty shell has one too.", "What a shell has below the lowest energy that is counted, as in the 2s bands of N, O and F, is left out, so its count can be short.", "Energies are from the valence-band top, and states are counted down to −12 eV. A shell may have gaps between its marks, so its centre is a mean and needn't be a level. Weight in a distant band can pull a mark far out, and the centre too.", "The shares of the highest filled and the lowest empty state are means over any states that are degenerate with them. Those within 0.3 eV can differ, since a flatter band nearby can outweigh that state.", "The rest of the states lies in shells that aren't named, such as most elements' outer s, or in no orbital, as between the atoms. Most metals' empty p shells aren't projected on, so their neighbours' counts and shares take in part of that weight.", "The remaining notes are on the crystal's structure and ground state.", "In a crystal of molecules, the gap in r²SCAN+rVV10 was typically 35 to 45% narrower than by G₀W₀ in our tests."], "values": {"filled_shells": {"H 1s": {"electrons_per_atom": 0.3, "centre_eV": -7.9, "lower_mark_eV": -8.7, "upper_mark_eV": -4.7}, "Cl 3p": {"electrons_per_atom": 3.6, "centre_eV": -5.39, "lower_mark_eV": -7.8, "upper_mark_eV": -0.1}, "O 2p": {"electrons_per_atom": 4.9, "centre_eV": -4.17, "lower_mark_eV": -8.3, "upper_mark_eV": -1.6}}, "shares_within_0.3_eV_of_the_valence_band_top_percent": {"O 2p": 60, "Cl 3p": 37, "H 1s": 1, "the rest": 2}, "shares_within_0.3_eV_of_the_conduction_band_bottom_percent": {"Cl 3p": 32, "O 2p": 28, "H 1s": 13, "the rest": 27}, "shares_of_the_highest_filled_state_percent": {"O 2p": 62, "Cl 3p": 36, "H 1s": 1, "the rest": 1}, "shares_of_the_lowest_empty_state_percent": {"Cl 3p": 26, "O 2p": 21, "H 1s": 19, "the rest": 34}}, "structure": {"origin_choice": 2, "cell": {"a": 7.392, "c": 9.668}, "sites": [["Mg", "2a", 0.75, 0.25, 0.75], ["H", "8g", 0.25, 0.6408, 0.5163], ["H", "16h", 0.0563, 0.0559, 0.1934], ["Cl", "4d", 0.25, 0.25, -0.0007], ["O", "4c", 0.75, 0.25, 0.5398], ["O", "8f", 0.0542, 0.9458, 0.25], ["O", "8g", 0.25, 0.0774, 0.5956]], "relaxed_in": "r²SCAN+rVV10", "starting_structure": "a calculated one from the Materials Project"}, "ground_state": {"method": "r²SCAN+rVV10", "program": "our DFT code", "energy_above_hull_meV_per_atom": 91, "magnetic_order": "none"}, "run_times": {"this_property": ["Our DFT code, r²SCAN+rVV10 single point with density of states (50 atoms, 48 k-points, 384-point k-mesh for the density of states): 29 s on 16 vCPUs (AMD EPYC)."]}}